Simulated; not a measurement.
{"formula": "Ni6GeTe2", "space_group": "I4mm", "property": "plasma frequency and Fermi velocity", "method": {"name": "r²SCAN", "program": "The DFT code and BoltzTraP2 26.3.1", "known_error": "In our tests on 28 metals, its plasma frequencies missed the measured ones by 13% in the median and were mostly too high, most of all in the magnets Fe and FeSn, at 1.7 and 2.6 times the measured."}, "notes": ["BoltzTraP2 interpolated the bands from 456 irreducible k-points. The sums over the Fermi surface are at 300 K, without spin–orbit coupling. The plasma frequency is Drude's, unscreened. All electrons are taken to have one mean free path λ, which isn't calculated. Correlations that make electrons heavier are left out.", "These are the figures of the magnetic order that is given, and can change much with that order."], "caution": "The crystal's structure or ground state is in some doubt; see the notes after the results.", "structure": {"cell": {"a": 3.721, "c": 18.705}, "sites": [["Ni", "2a", 0, 0, 0], ["Ni", "2a", 0, 0, 0.3087], ["Ni", "4b", 0, 0.5, 0.0867], ["Ni", "4b", 0, 0.5, 0.4125], ["Ge", "2a", 0, 0, 0.4987], ["Te", "2a", 0, 0, 0.1742], ["Te", "2a", 0, 0, 0.8184]], "relaxed_in": "r²SCAN", "starting_structure": "a calculated one, made by putting other elements into a structure from the Materials Project or the Crystallography Open Database and relaxing it with the learned potential PET-OMat"}, "values": {"plasma_frequency_eV": 3.56, "rms_fermi_velocity_1e5_m_per_s": 3.62, "resistivity_times_mean_free_path_1e-16_ohm_m2": 15.0, "lowest_plasma_frequency_eV": 2.06, "highest_plasma_frequency_eV": 4.11, "resistivity_times_mean_free_path_along_best_axis_1e-16_ohm_m2": 11.3, "resistivity_times_mean_free_path_along_worst_axis_1e-16_ohm_m2": 43.1, "spin_polarisation_of_current_percent": 18}, "ground_state": {"method": "r²SCAN", "program": "dft", "energy_above_hull_meV_per_atom": 50, "magnetic_order": "ferromagnetic", "kind_of_order_is_decided_in_this_method": false}, "notes_on_the_results": {"notes": ["The plasma frequency is 4.11 eV in the ab plane and 2.06 along c, with a root mean square of 3.56.", "The resistivity times λ is 11.3 × 10⁻¹⁶ Ω m² in the ab plane and 43.1 along c, with a harmonic mean of 15.0.", "The mean plasma frequency is 2.74 eV for the majority spin and 2.28 eV for the minority spin, which add in squares. In these sums the two spins have 0.29 and 0.24 states per eV and atom, with root-mean-square velocities of 3.75 and 3.45 × 10⁵ m/s. With one relaxation time, the current's spin polarisation is 18%, in favour of the majority spin.", "The remaining notes are on the crystal's structure and ground state.", "The magnetic order is undecided, since the lowest states are too close to rank with confidence. DFT often gives a metal weak moments that the real one lacks, so this one's may not be real."]}, "run_times": {"this_property": ["r²SCAN single point with band energies, 5 runs (9 atoms, 784 k-points, spin-polarised): from 18 s (bands at 157 k-points) to 76 s (bands at 320 k-points) on 16 vCPUs, summing to 4.9 min.", "BoltzTraP2, band interpolation and Boltzmann transport, 3 runs (9 atoms, 15 bands): from 4 s (157 irreducible k-points) to 7 s (456 irreducible k-points) on 4 vCPUs (AMD EPYC), summing to 16 s.", "Together these used 80 vCPU-minutes."]}}